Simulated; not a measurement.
{"formula": "CuTaTe2", "space_group": "P2_1/m", "property": "relaxed structure and formation energy", "method": {"name": "r²SCAN", "program": "dft", "known_error": "On compounds other than oxides and halides in our tests, it missed measured formation enthalpies by 0.06 eV per atom and volumes by 1.6% on average. Its competing phases and elements may have used any of our builds. Put on one zero, their energies agreed within 0.13 meV per atom in nine of ten, but about one magnetic run in fifty ended in another state."}, "notes": ["A learned potential took the relaxation's first steps, and DFT finished it. No distortion of lower symmetry was looked for, except any that an order of spins or orbitals brings, so the crystal may be unstable against one.", "The values with spin–orbit coupling rest on a further run, with no atom moved. All the others leave it out.", "The hull is built from a list of measured and predicted phases of these elements, in the same method. Most of those were relaxed by a learned potential and then loosely by DFT, which in a few left the potential's cell as it was.", "In our tests the cohesive energies of 22 transition metals missed by 0.4 eV per atom on average, and a compound carries its elements' errors in proportion.", "The states at the Fermi level are averaged over about 0.1 eV.", "A label such as Te1 counts that element's sites, in the structure's order.", "The formation energy is relative to fcc Cu, bcc Ta and trigonal Te.", "Our list of phases has no other structure of this formula, so none was compared."], "values": {"formation_energy_eV_per_atom": -0.287, "energy_above_hull_meV_per_atom": 54, "cohesive_energy_eV_per_atom": 4.38, "band_gap_eV": 0.0, "states_at_fermi_level_per_eV_per_atom": 0.31, "unenhanced_sommerfeld_coefficient_mJ_per_K2_per_mol_of_atoms": 0.72, "density_g_per_cm3": 9.25, "volume_Å3_per_atom": 22.43, "magnetic_order": "none", "formation_energy_with_spin_orbit_eV_per_atom": -0.279, "band_gap_with_spin_orbit_eV": 0.0, "states_at_fermi_level_with_spin_orbit_per_eV_per_atom": 0.3, "dimensions_of_bonding": 3, "is_polar": false, "nearest_neighbours_Å": {"Cu–Cu": 2.51, "Cu–Te": 2.58, "Ta–Te": 2.78}, "neighbours": {"Cu": "2 Cu at 2.51 Å, 4 Te (1 at 2.58, 2 at 2.62 and 1 at 2.69 Å) and 1 Ta at 2.92 Å [CuTe₄, with angles of 94, 103, 106 and 124°]", "Ta": "6 Te (3 at 2.78, 2 at 2.94 and 1 at 3.06 Å), 1 Cu at 2.92 Å and 2 Ta at 3.01 Å [TaTe₆ octahedron, uneven bonds, angles 74 to 114°]", "Te1": "1 Cu at 2.58 Å and 3 Ta at 2.78 Å", "Te2": "3 Cu (2 at 2.62 and 1 at 2.69 Å) and 3 Ta (2 at 2.94 and 1 at 3.06 Å)"}, "lowest_mixture_of_other_formulas": [{"formula": "Cu3TaTe4", "space_group": "P-43m", "share_of_atoms": 0.667, "formation_energy_eV_per_atom": -0.326, "structure_is_from": "the Materials Project"}, {"formula": "Ta2Te3", "space_group": "C2/m", "share_of_atoms": 0.18, "formation_energy_eV_per_atom": -0.421, "structure_is_from": "the Materials Project"}, {"formula": "Ta21Te13", "space_group": "P6mm", "share_of_atoms": 0.153, "formation_energy_eV_per_atom": -0.313, "structure_is_from": "the Materials Project"}], "energy_above_that_mixture_meV_per_atom": 54}, "structure": {"cell": {"a": 6.725, "b": 3.843, "c": 7.313, "beta": 108.36}, "sites": [["Cu", "2e", 0.1038, 0.25, 0.0924], ["Ta", "2e", 0.3296, 0.25, 0.5059], ["Te", "2e", 0.5085, 0.25, 0.2111], ["Te", "2e", 0.9921, 0.25, 0.7056]], "relaxed_in": "r²SCAN", "before_relaxation": {"source": "a calculated one from the Alexandria database", "space_group": "P2_1/m", "cell": {"a": 6.735, "b": 3.842, "c": 7.343, "beta": 107.7}, "sites": [["Cu", "2e", 0.1062, 0.25, 0.0928], ["Ta", "2e", 0.3286, 0.25, 0.5056], ["Te", "2e", 0.5118, 0.25, 0.2103], ["Te", "2e", 0.9935, 0.25, 0.7032]]}}, "notes_on_the_results": {"notes": ["Through its 4 Te, Cu shares a face with 1 Ta, edges with 2 Cu, and corners with 2 Cu (Cu–Te–Cu 94°) and 9 Ta. Through its 6 Te, Ta shares a face with 1 Cu, edges with 6 Ta, and corners with 9 Cu.", "No lower state came from starting with parallel spins."]}, "run_times": {"relaxation_and_ground_state": ["The learned potential PET-MAD, first guess at the structure, which DFT may not use (8 atoms): 10 s on 4 vCPUs (AMD EPYC).", "r²SCAN single point, 4 runs (8 atoms): from 13 s (180 k-points, light settings) to 22 s (180 k-points, spin-polarised, light settings) on 4 vCPUs (AMD EPYC), summing to 71 s.", "r²SCAN single point (8 atoms, 490 k-points): 10 s on 16 vCPUs (AMD EPYC).", "r²SCAN relaxation (8 atoms, 210 k-points, 6 steps): 14 s on 16 vCPUs (AMD EPYC).", "r²SCAN single point with band energies (8 atoms, 240 k-points, bands at 343 k-points): 14 s on 16 vCPUs (AMD EPYC).", "r²SCAN single point with density of states (8 atoms, 96 k-points, 768-point k-mesh for the density of states): 9 s on 16 vCPUs (AMD EPYC).", "r²SCAN+SOC single point with density of states (8 atoms, 96 k-points, 768-point k-mesh for the density of states): 38 s on 16 vCPUs (AMD EPYC).", "Together these used 28 vCPU-minutes."]}}